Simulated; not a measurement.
{"formula": "Zr2VPd9", "space_group": "P4/mmm", "property": "magnetic ground state among collinear orders", "method": {"name": "r²SCAN", "program": "dft", "known_error": "On metals of V to Ni other than oxides and halides in our tests, it told rightly whether a magnet has a net moment or is an antiferromagnet in 82 of 96, made strong magnets' net moments 14% too large on average, and gave moments to 13 of 22 that have no magnetic order. Its competing phases and elements may have used any of our builds. Put on one zero, their energies agreed within 0.13 meV per atom in nine of ten, but about one magnetic run in fifty ended in another state."}, "notes": ["The moments are spins alone, and a site's is that within a sphere whose radius is about 0.4 of its atom's shortest bond.", "A label such as Pd1 counts that element's sites, in the structure's order.", "Plain r²SCAN's moments in the antiferromagnetic metals that we tested were about right where the measured ones are large, but 1 to 2 μB too high where those are about 2 μB or less. Plain r²SCAN also gives moments, small or large, to many metals that have no magnetic order."], "caution": "Some of these results are doubtful; see the notes after them.", "values": {"magnetic_order": "antiferromagnetic", "kind_of_order_is_decided_in_this_method": false, "net_moment_μB_per_formula_unit": 0.0, "site_moments_μB": {"V": [1.88, -1.88], "Pd1": [0.04, -0.04]}, "list_of_orders": [{"order": "the ground state's order (spins opposed in none of the V–V pairs at 3.97 Å and all at 11.86 Å)", "energy_meV_per_magnetic_atom": -3.0}, {"order": "parallel spins", "energy_meV_per_magnetic_atom": 0}, {"order": "spins opposed in 1/4 of the V–V pairs at 3.97 Å and none at 11.86 Å", "energy_meV_per_magnetic_atom": 8.8}, {"order": "spins opposed in all of the V–V pairs at 3.97 Å and all at 11.86 Å", "energy_meV_per_magnetic_atom": 18.2}]}, "structure": {"cell": {"a": 3.968, "c": 11.864}, "sites": [["Zr", "2g", 0, 0, 0.3284], ["V", "1a", 0, 0, 0], ["Pd", "1c", 0.5, 0.5, 0], ["Pd", "2e", 0, 0.5, 0.5], ["Pd", "2h", 0.5, 0.5, 0.3317], ["Pd", "4i", 0, 0.5, 0.1624]], "relaxed_in": "r²SCAN", "starting_structure": "a calculated one from the Alexandria database"}, "ground_state": {"method": "r²SCAN", "program": "dft", "energy_above_hull_meV_per_atom": 3}, "notes_on_the_results": {"notes": ["By their coarse meshes of k-points, the list's energies can be several meV off.", "The magnetic order is undecided, since the lowest states are too close to rank with confidence. One of them has a net moment of 1.8 μB per formula unit, and the values are for another. Spins are parallel out to 11.22 Å, and opposed in all of the V–V pairs at 11.86 Å and in none at 11.91 Å. The spins form alternating (001) layers, 11.9 Å apart.", "This is the lowest state found from eight collinear starts. The list's distances and energies, per V, are from rougher runs with fewer k-points, on the structure relaxed from parallel spins. With the full k-points, and relaxed only where that promised a gain, this state lies 0.6 meV per V below parallel spins. Relaxing this order promised next to no gain, so its structure is the one to which the parallel start relaxed. The list leaves out further states, from +21 up."]}}